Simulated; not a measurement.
{"formula": "Dy(HCO2)3", "space_group": "R3m", "property": "orbital make-up of the electronic states", "method": {"name": "r²SCAN, with Löwdin's projections of the states", "program": "our DFT code", "known_error": "In our tests on 61 crystals, our DFT code and VASP agreed within 0.05 eV on a centre and 1 point on a share nine times in ten, but another choice of orbitals often changes a share by 10 to 60% of itself, and typically moves a centre by 0.1 eV, or by 0.3 for an early metal's d and 0.7 for a metal's p."}, "notes": ["Our DFT code projects the states on free atoms' orbitals, made orthogonal by Löwdin's method, and our own script averages over energy, so counts and shares are approximate.", "A shell's centre is the mean energy of the middle 80% of its filled states, over all its element's atoms, and its marks are the means around their 10% and 90% points. Its count includes its share of the bonds, so a formally empty shell has one too.", "What a shell has below the lowest energy that is counted, as in the 2s bands of N, O and F, is left out, so its count can be short.", "Energies are from the valence-band top, and states are counted down to −12 eV. A shell may have gaps between its marks, so its centre is a mean and needn't be a level. Weight in a distant band can pull a mark far out, and the centre too.", "The shares of the highest filled and the lowest empty state are means over any states that are degenerate with them. Those within 0.3 eV can differ, since a flatter band nearby can outweigh that state.", "The rest of the states lies in shells that aren't named, such as most elements' outer s, or in no orbital, as between the atoms. Most metals' empty p shells aren't projected on, so their neighbours' counts and shares take in part of that weight.", "The d shell of Dy is wide enough to take in part of the neighbours' states, so its weight in the filled states can be too high.", "The remaining notes are on the crystal's structure and ground state.", "Dy is calculated as trivalent, with its 4f electrons held in the core, so their moment and levels are left out. Its PAW file is pslibrary's, regenerated with an added f projector that was set by agreement with VASP.", "The gap in r²SCAN is usually too narrow, but the 4f levels that are left out, above all Pr's and Tb's, can really lie inside a wide gap, and make the real one narrower still."], "structure": {"cell": {"a": 10.342, "c": 3.951}, "sites": [["Dy", "3a", 0, 0, 0], ["H", "9b", 0.1614, 0.8386, 0.4769], ["C", "9b", 0.1796, 0.8204, 0.2125], ["O", "9b", 0.1313, 0.8687, 0.9836], ["O", "9b", 0.2494, 0.7506, 0.1604]], "relaxed_in": "r²SCAN", "starting_structure": "a calculated one from the Open Quantum Materials Database"}, "values": {"filled_shells": {"Dy 5d": {"electrons_per_atom": 1.2, "centre_eV": -4.02, "lower_mark_eV": -7.9, "upper_mark_eV": -1.0}, "H 1s": {"electrons_per_atom": 0.8, "centre_eV": -5.63, "lower_mark_eV": -9.3, "upper_mark_eV": -0.6}, "C 2p": {"electrons_per_atom": 2.0, "centre_eV": -5.88, "lower_mark_eV": -8.9, "upper_mark_eV": -3.6}, "O 2p": {"electrons_per_atom": 4.7, "centre_eV": -3.24, "lower_mark_eV": -7.3, "upper_mark_eV": -0.7}}, "shares_within_0.3_eV_of_the_valence_band_top_percent": {"O 2p": 78, "H 1s": 10, "C 2p": 5, "Dy 5d": 2, "the rest": 5}, "shares_within_0.3_eV_of_the_conduction_band_bottom_percent": {"C 2p": 53, "O 2p": 30, "Dy 5d": 11, "the rest": 7}, "shares_of_the_highest_filled_state_percent": {"O 2p": 78, "H 1s": 9, "C 2p": 5, "Dy 5d": 2, "the rest": 6}, "shares_of_the_lowest_empty_state_percent": {"C 2p": 52, "O 2p": 28, "Dy 5d": 13, "the rest": 7}}, "ground_state": {"method": "r²SCAN", "program": "our DFT code", "energy_above_hull_meV_per_atom": 129, "magnetic_order_without_4f_moments": "none"}, "run_times": {"this_property": ["Our DFT code, r²SCAN single point with density of states (13 atoms, 7×7×7 k-mesh, 15×15×15 k-mesh for the density of states): 24 s on 16 vCPUs (AMD EPYC)."]}}